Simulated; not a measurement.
{"formula": "CuFeICl3", "space_group": "P1", "property": "magnetic ground state among collinear orders", "method": {"name": "r²SCAN+U+rVV10 (U = 2.5 eV on Fe)", "program": "dft", "known_error": "On oxides and halides with a U in our tests, it told rightly whether a magnet has a net moment or is an antiferromagnet in 158 of 184, missed measured ordered moments by 0.3 μB on average, and gave an order to 10 of 11 that really have none. Its competing phases and elements may have used any of our builds. Put on one zero, their energies agreed within 0.13 meV per atom in nine of ten, but about one magnetic run in fifty ended in another state."}, "notes": ["The moments are spins alone, and a site's is that within a sphere whose radius is about 0.4 of its atom's shortest bond.", "A label such as Cl1 counts that element's sites, in the structure's order.", "The values with spin–orbit coupling rest on a further run, with no atom moved and the spins started along c. All the others leave it out.", "r²SCAN binds monovalent Cu in halides too weakly against divalent Cu and the metal, by 0.3 to 0.5 eV for each Cu atom in our tests against measurement. So it makes the real CuCl, CuBr and CuI unstable, and halides with less Cu too stable.", "In our tests on five chlorides and bromides, the gap in r²SCAN with a U was up to 1.5 eV too narrow."], "caution": "Some of these results are doubtful; see the notes after them.", "structure": {"cell": {"a": 5.465, "b": 5.641, "c": 6.42, "alpha": 67.21, "beta": 65.33, "gamma": 90.81}, "sites": [["Cu", "1a", 0, 0, 0], ["Fe", "1a", 0.2652, 0.7787, 0.4825], ["I", "1a", 0.8539, 0.3895, 0.744], ["Cl", "1a", 0.1316, 0.1093, 0.2524], ["Cl", "1a", 0.3662, 0.8846, 0.7429], ["Cl", "1a", 0.6203, 0.661, 0.2371]], "relaxed_in": "r²SCAN+U+rVV10 (U = 2.5 eV on Fe)", "starting_structure": "a calculated one from the Open Quantum Materials Database"}, "values": {"magnetic_order": "antiferromagnetic", "kind_of_order_is_decided_in_this_method": true, "net_moment_μB_per_formula_unit": 0.0, "site_moments_μB": {"Cu": [0.1, -0.1], "Fe": [3.78, -3.78], "I": [0.11, -0.11], "Cl1": [0.12, -0.12], "Cl2": [0.12, -0.12], "Cl3": [0.12, -0.12]}, "with_spin_orbit": {"sizes_of_spin_moments_μB": {"Fe": 3.77}}, "without_it_on_the_same_k_points": {"sizes_of_spin_moments_μB": {"Fe": 3.78}}, "list_of_orders": [{"order": "the ground state's order (spins opposed in none of the Fe–Fe pairs at 5.47 Å, all at 5.64 Å and none at 6.42 Å)", "energy_meV_per_magnetic_atom": -5.1}, {"order": "spins opposed in all of the Fe–Fe pairs at 5.47 Å, none at 5.64 Å and none at 6.42 Å", "energy_meV_per_magnetic_atom": -5.0}, {"order": "spins opposed in none of the Fe–Fe pairs at 5.47 Å, none at 5.64 Å and all at 6.42 Å", "energy_meV_per_magnetic_atom": -4.9}, {"order": "spins opposed in none of the Fe–Fe pairs at 5.47 Å, all at 5.64 Å and all at 6.42 Å", "energy_meV_per_magnetic_atom": -4.8}, {"order": "parallel spins", "energy_meV_per_magnetic_atom": 0}]}, "ground_state": {"method": "r²SCAN+U+rVV10", "program": "dft", "energy_above_hull_meV_per_atom": 109}, "notes_on_the_results": {"notes": ["By their coarse meshes of k-points, the list's energies can be several meV off.", "Spins are parallel out to 5.47 Å, and opposed in all of the Fe–Fe pairs at 5.64 Å and in none at 6.42 Å. The spins form alternating (010) layers, 5.1 Å apart.", "This is the lowest state found from nine collinear starts. The list's distances and energies, per Fe, are from rougher runs with fewer k-points, on the structure relaxed from parallel spins. With the full k-points, and relaxed only where that promised a gain, this state lies 5.0 meV per Fe below parallel spins. Relaxing this order promised next to no gain, so its structure is the one to which the parallel start relaxed. The list leaves out further states, from −4.1 up."]}}